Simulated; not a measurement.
{"formula": "Ba2Ni2Ga3", "space_group": "C2/m", "property": "plasma frequency and Fermi velocity", "method": {"name": "r²SCAN", "program": "The DFT code and BoltzTraP2 26.3.1", "known_error": "In our tests on 28 metals, its plasma frequencies missed the measured ones by 13% in the median and were mostly too high, most of all in the magnets Fe and FeSn, at 1.7 and 2.6 times the measured."}, "notes": ["BoltzTraP2 interpolated the bands from 2944 irreducible k-points. The sums over the Fermi surface are at 300 K, without spin–orbit coupling. The plasma frequency is Drude's, unscreened. All electrons are taken to have one mean free path λ, which isn't calculated. Correlations that make electrons heavier are left out."], "structure": {"cell": {"a": 11.832, "b": 4.044, "c": 7.751, "beta": 124.85}, "sites": [["Ba", "4i", 0.3654, 0, 0.2412], ["Ni", "4i", 0.3854, 0, 0.8003], ["Ga", "2a", 0, 0, 0], ["Ga", "4i", 0.1635, 0, 0.4342]], "relaxed_in": "r²SCAN", "starting_structure": "a calculated one from the Alexandria database"}, "values": {"plasma_frequency_eV": 3.24, "rms_fermi_velocity_1e5_m_per_s": 3.86, "resistivity_times_mean_free_path_1e-16_ohm_m2": 20.0, "lowest_plasma_frequency_eV": 2.72, "highest_plasma_frequency_eV": 3.97, "resistivity_times_mean_free_path_along_best_axis_1e-16_ohm_m2": 14.9, "resistivity_times_mean_free_path_along_worst_axis_1e-16_ohm_m2": 24.9}, "ground_state": {"method": "r²SCAN", "program": "dft", "energy_above_hull_meV_per_atom": 68, "magnetic_order": "none"}, "notes_on_the_results": {"notes": ["The plasma frequency is 3.97 eV along b, 2.90 at 12° from c and 2.72 at 12° from the normal to the bc plane, with a root mean square of 3.24. On their own k-mesh, these sums have 0.59 states per eV and atom at the Fermi level.", "The resistivity times λ is 14.9 × 10⁻¹⁶ Ω m² along b, 23.4 at 2° from c and 24.9 at 2° from the normal to the bc plane, with a harmonic mean of 20.0."]}, "run_times": {"this_property": ["r²SCAN single point with band energies, 8 runs (7 atoms, 288 k-points): from 10 s (bands at 137 k-points) to 25 s (bands at 1,472 k-points) on 16 vCPUs (AMD EPYC), summing to 2.2 min.", "BoltzTraP2, band interpolation and Boltzmann transport, 4 runs (7 atoms, 5 bands): from 3 s (137 irreducible k-points) to 40 s (2,944 irreducible k-points) on 4 vCPUs (AMD EPYC), summing to 52 s.", "Together these used 39 vCPU-minutes."]}}